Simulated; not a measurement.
{"formula": "YAs", "space_group": "Fm-3m", "property": "dilute substitutional solute", "of": {"solute": "Al"}, "method": {"name": "r²SCAN supercell, relaxed in a fixed cell and corrected for its strain", "program": "dft", "known_error": "In pure non-magnetic metals, plain r²SCAN missed 22 measured heats of solution by 0.13 eV on average and up to 0.5, 32 changes of volume by 0.6 Å³ and up to 3.8, with transition metals' the worst, and 18 bindings with a vacancy by 0.07 eV and up to 0.2, and all three heats at saturation were 0.3 to 0.7 eV too high; no compound was checked."}, "notes": ["One atom of Al took the place of one of Y or As in a supercell of 54 atoms that repeats every 12.4 Å, and the atoms were relaxed in the fixed cell. Each of two unlike sites was calculated."], "values": {"replaces": "Y", "heat_of_solution_from_its_element_eV": 0.59, "chemical_potential_of_the_replaced_atom_for_that_heat_from_its_element_eV": -3.63, "replaces_at_saturation": "As", "heat_of_solution_at_saturation_eV": 1.72, "change_of_volume_Å3_per_solute_atom": -10.6, "strongest_binding_with_a_neighbouring_vacancy_that_is_not_rare_at_that_chemical_potential_eV": 0.14, "that_vacancy_is_of": "Y"}, "structure": {"cell": {"a": 5.825}, "sites": [["Y", "4a", 0, 0, 0], ["As", "4b", 0.5, 0.5, 0.5]], "relaxed_in": "r²SCAN", "starting_structure": "a measured one from the Crystallography Open Database"}, "ground_state": {"method": "r²SCAN", "program": "dft", "energy_above_hull_meV_per_atom": 0, "magnetic_order": "none"}, "notes_on_the_results": {"notes": ["Its heat of solution on Y is 0.59 eV, counted from fcc Al (space group Fm-3m). That is for the growth of the host that favours the solute most, with a chemical potential, counted from the element at 0 K, of −3.63 eV for Y, in equilibrium with elemental As. The heat would be 0.79 eV on As, in the growth that favours each. So those differences needn't be site preferences. The Al prefers the site of Y to that of As by 3.82 eV where the host is grown poorest in Y, and the site of As to that of Y by 3.44 eV where it is poorest in As. At saturation the heat on As is 1.72 eV, with chemical potentials, counted from the elements at 0 K, of −0.81 eV for Al and −3.50 eV for As, in equilibrium with solid YAl from the Materials Project. The higher the heat at saturation, the less dissolves.", "With the Al on Y, relaxing moves the nearest atoms: 6 As by 0.12 Å inwards. The Al stays on the site, and as nearest neighbours has 6 As at 2.79 Å. By the cell's stress and the host's bulk modulus, each atom of Al would shrink the crystal by 10.6 Å³, or 43% of a mean atom's volume. For the fixed cell's strain, 0.01 eV has been taken off its energy there. This state has no moments, and no run started with one on the solute.", "On As the Al would change the volume by +3.5 Å³, and has 6 Y at 3.02 Å.", "Its binding energy with a vacancy of Y at 4.12 Å is 0.14 eV, so they attract. There the Al, which is on Y, moves 0.63 Å towards the empty site, which is 15% of the way. With other neighbours it is 0.49 eV for As at 2.91 Å. Each is counted from the solute and the vacancy in cells of their own, with every cell corrected for its strain. A lone vacancy takes 3.23 eV on Y and 3.64 eV on As, in the growth for which the heat of solution is given. A kind that takes over 0.3 eV more than the cheapest is rare, and its binding doesn't count.", "No site between the atoms was calculated. Each cell was relaxed again after the Al, or a lone vacancy's neighbour, had been pushed 0.3 Å off its place, so that no symmetry could hold it. That gained no more than 0.02 eV. A lower form may still have been missed. Zero-point motion and the entropy of vibrations are left out."]}, "run_times": {"this_property": ["Choice of a supercell: 3 s on 16 vCPUs (AMD EPYC).", "r²SCAN single point, 3 runs (2 atoms, 15×15×15 k-mesh): 6 s each on 4 vCPUs (AMD EPYC), summing to 18 s.", "r²SCAN single point, 6 runs (5×5×5 k-mesh): from 34 s (54 atoms) to 1.9 min (53 atoms) on 16 vCPUs (AMD EPYC), summing to 5.8 min.", "r²SCAN relaxation in a fixed cell, 18 runs (16 k-points): from 12 s (54 atoms, 3 steps) to 1.9 min (53 atoms, 6 steps) on 16 vCPUs (AMD EPYC), summing to 12 min.", "Together these used 4.9 vCPU-hours.", "Its runs, timed or not, include those on the perfect crystal, but not any shared ones behind its elements' energies and its competing phases."]}}